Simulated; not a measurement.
{"formula": "Sr2MgPt4Zn3", "space_group": "P-4m2", "property": "electric field gradients and quadrupole couplings", "method": {"name": "r²SCAN", "program": "dft", "known_error": "These runs use's own PAW data, which differ from the ground state's."}, "notes": ["The gradients are for atoms at rest. Vzz is the tensor's principal value of largest size. A coupling is the size of eQVzz/h, for the isotope's tabulated quadrupole moment Q (Stone, IAEA, INDC(NDS)-0833, 2021). A site's number counts its element's sites in the structure's order.", "Spin–orbit coupling is left out, which can move the gradients at and beside Pt. In our tests it moved some heavy elements' by next to nothing, and Bi's in Bi₂Se₃ by over half."], "caution": "Some of these results are doubtful; see the notes after them.", "values": {"sites": {"Sr": {"Vzz_1e21_V_per_m2": 0.75, "asymmetry": 0.11, "isotope": "87Sr", "quadrupole_coupling_size_MHz": 5.56, "highest_NQR_line_MHz": 0.925}, "Mg": {"Vzz_1e21_V_per_m2": 0.46, "asymmetry": 0.0, "isotope": "25Mg", "quadrupole_coupling_size_MHz": 2.21, "highest_NQR_line_MHz": 0.662}, "Pt1": {"Vzz_1e21_V_per_m2": 21.6, "asymmetry": 0.0, "Vzz_axis": "along c"}, "Pt2": {"Vzz_1e21_V_per_m2": 21.8, "asymmetry": 0.0, "Vzz_axis": "along c"}, "Pt3": {"Vzz_1e21_V_per_m2": -18.5, "asymmetry": 0.61, "Vzz_axis": "along c (towards a neighbouring Zn)"}, "Zn1": {"Vzz_1e21_V_per_m2": 1.66, "asymmetry": 0.0, "isotope": "67Zn", "quadrupole_coupling_size_MHz": 4.89, "highest_NQR_line_MHz": 1.47}, "Zn2": {"Vzz_1e21_V_per_m2": -4.62, "asymmetry": 0.02, "isotope": "67Zn", "quadrupole_coupling_size_MHz": 13.6, "highest_NQR_line_MHz": 4.09}}}, "structure": {"cell": {"a": 4.265, "c": 10.866}, "sites": [["Sr", "2g", 0, 0.5, 0.2615], ["Mg", "1a", 0, 0, 0], ["Pt", "1c", 0.5, 0.5, 0.5], ["Pt", "1d", 0, 0, 0.5], ["Pt", "2g", 0, 0.5, 0.86], ["Zn", "1b", 0.5, 0.5, 0], ["Zn", "2g", 0, 0.5, 0.627]], "relaxed_in": "r²SCAN", "starting_structure": "a calculated one from the Alexandria database"}, "ground_state": {"method": "r²SCAN", "program": "dft", "energy_above_hull_meV_per_atom": 16, "magnetic_order": "none"}, "notes_on_the_results": {"notes": ["By Löwdin's projections in the DFT code, Pt1's d orbitals hold 9.26 electrons, and dxy + dx²−y² − (dxz + dyz)/2 − dz² is −0.07, with z along the axis of Vzz; Pt2's d orbitals hold 9.26 electrons, and dxy + dx²−y² − (dxz + dyz)/2 − dz² is −0.07, with z along the axis of Vzz; Pt3's d orbitals hold 9.40 electrons, and dxy + dx²−y² − (dxz + dyz)/2 − dz² is +0.03, with z along the axis of Vzz. These counts move charge from anions to cations, so they compare only between sites with like neighbours, and to about 0.03 electron. A positive imbalance makes Vzz more positive, but uneven p orbitals, which aren't counted, often outweigh it.", "The gradient at Pt1, Pt2 and Pt3 is what is left of large parts that cancel.", "At Sr, Mg, Zn1 and Zn2, a coarser mesh of k-points may change the gradient by up to a quarter, or by 0.04 × 10²¹ V/m² where it is small.", "We haven't compared a gradient at Pt1, Pt2 and Pt3 with measurement, so the known error doesn't cover it."]}, "run_times": {"this_property": ["r²SCAN single point with electric field gradients (10 atoms, 1,960 k-points): 98 s on 4 vCPUs (Intel Xeon).", "r²SCAN single point with electric field gradients on a coarser k-mesh as a check (10 atoms, 968 k-points): 96 s on 4 vCPUs (Intel Xeon).", "r²SCAN single point (10 atoms, 432 k-points): 41 s on 4 vCPUs (AMD EPYC).", "Together these used 16 vCPU-minutes."]}}